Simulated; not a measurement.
{"formula": "Ba2CrTaO6", "space_group": "P6_3/mmc", "property": "magnetic ordering temperature, exchange couplings and magnons", "method": {"name": "r²SCAN linear response, with a classical Monte Carlo", "program": "The DFT code and UppASD 6.0.2", "known_error": "On insulators it came within a fifth of the measured ordering temperature for 10 of 16 in our first test, but within a quarter for only 3 of 11 in a second, where it gave 0.5 to 5 times the measured one."}, "notes": ["These values belong to the calculated collinear order, which may well not be the real one, and another order would have others.", "The spins are turned slightly, with all the electrons free to relax, and the energy is mapped on E = −Σ J e·e over pairs of unit vectors, so a positive J favours parallel spins.", "The response is on a k-mesh of 30 points, with 812 empty bands and a smearing of 0.05 eV.", "The response leaves out the U with which the crystal was relaxed.", "The model leaves out anisotropy, which can hold a collinear order against a small gain.", "The Curie–Weiss temperature is much rougher than an ordering temperature, and can have the wrong sign where couplings compete.", "A coupling's neighbours are the number of such pairs that an atom of its first site has, on average.", "With the same couplings, quantum spins S would have mean-field and Curie–Weiss temperatures (S + 1)/S times as large as these classical ones.", "For Cr, Mn, Fe and Ni, r²SCAN's couplings are about 1.1 to 1.7 times too strong (judging by Alaei et al., arXiv:2504.15764). Classical spins order too low, which partly hides that in the temperature.", "The values leave out spin–orbit coupling.", "The remaining notes are on the crystal's structure and ground state.", "In our tests on oxides, the gap in r²SCAN with a U missed measured ones by 0.5 eV on average, and was about as often too wide as too narrow.", "r²SCAN+U can choose the wrong magnetic order, or give one to a crystal that really has none."], "caution": "Some of these results are doubtful; see the notes after them.", "values": {"neel_temperature_K": null, "mean_field_temperature_K": null, "curie_weiss_temperature_K": -321, "model_keeps_the_order": false, "magnon_bandwidth_meV": null, "mean_spins_with_what_they_induce_μB": {"Cr": 2.9}, "chief_couplings": [{"pair": "Cr–Cr", "distance_Å": 2.53, "neighbours": 1, "spins": "opposed", "J_meV": -71.9}, {"pair": "Cr–Cr", "distance_Å": 5.75, "neighbours": 6, "spins": "67% opposed", "J_meV": -1.6}, {"pair": "Cr–Cr", "distance_Å": 8.98, "neighbours": 6, "spins": "33% opposed", "J_meV": -0.2}]}, "structure": {"cell": {"a": 5.749, "c": 18.85}, "sites": [["Ba", "2a", 0, 0, 0], ["Ba", "2c", "1/3", "2/3", 0.25], ["Ba", "4f", "1/3", "2/3", 0.6416], ["Cr", "4e", 0, 0, 0.1829], ["Ta", "4f", "1/3", "2/3", 0.064], ["O", "6g", 0.5, 0, 0], ["O", "6h", 0.8496, 0.6992, 0.25], ["O", "12k", 0.1699, 0.3398, 0.1209]], "relaxed_in": "r²SCAN+U (U = 1 eV on Cr)", "starting_structure": "a calculated one from the Materials Project"}, "ground_state": {"method": "r²SCAN+U", "program": "dft", "energy_above_hull_meV_per_atom": 0, "magnetic_order": "antiferromagnetic"}, "notes_on_the_results": {"notes": ["In this calculation it is an insulator.", "All of one atom's couplings add up to: Cr +74.6 meV. In such a sum each counts as positive where it favours this order. The model fades them out between 7 and 14 Å, and each sum is of the faded ones, though the chief couplings are given whole. In the model, parallel spins lie 79 meV per spin above this order, with the structure held.", "Cooled in UppASD, the model ends in a spiral or canted state, 1.1 meV per spin below this order. That gain is 3.0% of the cooled state's energy. In that state the Cr–Cr pairs at 5.75 Å that are parallel in this order have a mean cosine of −0.50, and the Cr–Cr pairs at 5.75 Å that are opposed in this order have a mean cosine of −0.50.", "In a classical Monte Carlo (UppASD) the cooled state orders at 18 K, against 298 K in mean field. Since that state isn't the collinear order that was calculated, neither of its temperatures is given as a value."]}, "run_times": {"this_property": ["r²SCAN single point (80 atoms, 16 k-points, spin-polarised, light settings): 29 s on 16 vCPUs (AMD EPYC).", "r²SCAN single point with exchange couplings (80 atoms, 30 k-points, spin-polarised): 30 min on 32 vCPUs (AMD EPYC).", "UppASD, classical Heisenberg Monte Carlo temperature scan with the model's ground state (8 spins and 356 couplings per cell, supercells of some thousands of spins): 36 s on 16 vCPUs (Intel Xeon).", "Together these used 17 vCPU-hours."]}}